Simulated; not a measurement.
{"formula": "Y(OH)2F", "space_group": "P2_1/m", "property": "refractive index and optical absorption", "method": {"name": "r²SCAN by independent particles, moved to HSE06's gap, without excitons, local fields, phonons or spin–orbit coupling", "program": "dft", "known_error": "In our tests on 54 crystals with direct gaps over 1.2 eV, it missed the refractive index measured below the gap by 3% on average, while Abbe numbers were about a quarter too high, and absorption near the edge was often only half the measured."}, "notes": ["The onsets share the error of HSE06's gap. In our tests on 19 crystals other than halides to which it gave over 6 eV, HSE06 missed the measured gap, mostly an edge of absorption, by 0.65 eV on average, and was usually too narrow.", "The remaining notes are on the crystal's structure and ground state.", "The gap in r²SCAN is typically 20 to 30% too narrow, by our tests."], "values": {"refractive_index_at_long_wavelengths": 1.66, "electronic_permittivity": 2.76, "refractive_index_at_589_nm": 1.68, "refractive_index_at_589_nm_by_polarisation": {"at 54° from c": 1.67, "at 25° from a": 1.68, "along b": 1.68}, "birefringence_at_long_wavelengths": 0.011, "birefringence_at_589_nm": 0.012, "abbe_number": 70, "onset_of_direct_absorption_at_1_per_μm_eV": 6.55, "onset_above_band_gap_eV": 0.06, "onset_of_direct_absorption_at_10_per_μm_eV": 8.54, "direct_absorption_at_589_nm_per_μm": 0, "efficiency_of_an_ideal_solar_cell_0.5_μm_thick_by_direct_absorption_percent": 0.0}, "structure": {"cell": {"a": 6.06, "b": 3.553, "c": 6.083, "beta": 118.7}, "sites": [["Y", "2e", 0.1734, 0.25, 0.3321], ["O", "2e", 0.1064, 0.25, 0.9115], ["O", "2e", 0.5798, 0.25, 0.6887], ["H", "2e", 0.2445, 0.25, 0.8757], ["H", "2e", 0.6082, 0.25, 0.8582], ["F", "2e", 0.8215, 0.25, 0.4024]], "relaxed_in": "r²SCAN", "starting_structure": "a calculated one, made by putting other elements into a structure from the Materials Project or the Crystallography Open Database and relaxing it with the learned potential PET-OMat"}, "ground_state": {"method": "r²SCAN", "program": "dft", "energy_above_hull_meV_per_atom": 0, "magnetic_order": "none"}, "notes_on_the_results": {"notes": ["Every transition is moved up by 1.20 eV, which makes the least direct gap 6.50 eV, as in HSE06. That is also its band gap.", "The transition across r²SCAN's least direct gap, at Γ, is allowed: its Kane energy 2|p|²/m is 1.47 eV, as a mean over polarisations.", "Some polarisation reaches 1 per μm at 6.50 eV, and at 7.43 eV all of them do, a spread of 0.93 eV. The first polarisation lies along b and the last at 13° from c, 90° apart.", "Up to 13 eV, the mean ε₂, smoothed by 0.1 eV, has peaks of 4.6 at 10.5 eV and 4.9 at 11.4 eV."]}, "run_times": {"this_property": ["HSE06 single point with band energies (12 atoms, 48 k-points, bands at 2 k-points): 9 s on 16 vCPUs (Intel Xeon).", "r²SCAN single point with independent-particle optics (12 atoms, 144 k-points, 72-point k-mesh for the optics, 72 bands, k·p interpolation between the k-points): 23 s on 4 vCPUs (AMD EPYC).", "r²SCAN single point with independent-particle optics (12 atoms, 144 k-points, 1 k-point for the optics, 30 empty bands): 10 s on 4 vCPUs (AMD EPYC).", "Together these used 4.6 vCPU-minutes."]}}